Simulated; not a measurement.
{"formula": "RbTl2VCl6", "space_group": "R-3", "property": "band gap", "method": {"name": "HSE06, without phonons or spin–orbit coupling, but for the values that name the coupling", "program": "dft", "known_error": "In our tests on 44 magnetic insulators of 3d metals, HSE06 missed the measured gap, mostly an edge of absorption, by 0.7 eV on average, and was usually too wide."}, "notes": ["The least direct gap is taken within one spin.", "Excitations within a partly filled d shell can absorb light far below this gap.", "That is with the moments along c, and is only an estimate, since a magnet's band edges may be other states in the two methods.", "Coordinates of k are in the reciprocal axes of the conventional cell.", "The remaining notes are on the crystal's structure and ground state.", "r²SCAN+U+rVV10 can choose the wrong magnetic order, or give one to a crystal that really has none."], "caution": "The crystal's structure or ground state is in some doubt; see the notes after the results.", "values": {"band_gap_eV": 2.81, "gap_type": "indirect", "valence_top_at": "zone-boundary point k = (0.5, 0, 0.5)", "conduction_bottom_at": "Γ", "least_direct_gap_eV": 2.89, "least_direct_gap_at": "zone-boundary point k = (0.5, 0, 0.5)", "band_gap_with_spin_orbit_eV": 2.8, "sizes_of_the_largest_moments_within_atomic_spheres_μB": {"V": 1.75}}, "structure": {"cell": {"a": 7.897, "c": 16.266}, "sites": [["Rb", "3a", 0, 0, 0], ["Tl", "6c", 0, 0, 0.2611], ["V", "3b", 0, 0, 0.5], ["Cl", "18f", 0.0355, 0.2632, 0.5848]], "relaxed_in": "r²SCAN+U+rVV10 (U = 1 eV on V)", "starting_structure": "a calculated one from the Alexandria database"}, "ground_state": {"method": "r²SCAN+U+rVV10", "program": "dft", "energy_above_hull_meV_per_atom": 37, "band_gap_eV": 1.42, "band_gap_with_spin_orbit_eV": 1.42, "magnetic_order": "ferromagnetic", "kind_of_order_is_decided_in_this_method": false}, "notes_on_the_results": {"notes": ["Both edges belong to the majority spin.", "The gap with spin–orbit coupling is HSE06's, less the 0.01 eV that the coupling takes from the gap in r²SCAN+U+rVV10 on this structure.", "The remaining notes are on the crystal's structure and ground state.", "The magnetic order is undecided, since the lowest states are too close to rank with confidence. The spins lie 7.1 Å or more apart and hardly couple, so they would be paramagnetic at all but the lowest temperatures.", "The gap depends on the order: in r²SCAN+U+rVV10 and on the same k-points, another state, with opposed spins and no net moment, has a gap that is 0.06 eV wider."]}, "run_times": {"this_property": ["HSE06 single point with band energies, 2 runs (10 atoms, 3×3×3 k-mesh, spin-polarised): 26 s (bands at 1 k-point) and 30 s (bands at 3 k-points) on 16 vCPUs."]}}